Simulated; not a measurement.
{"formula": "SbAsS3", "space_group": "Pnma", "property": "Mössbauer parameters", "of": {"nucleus": "121Sb"}, "method": {"name": "r²SCAN+rVV10", "program": "dft", "known_error": "In our tests its isomer shifts missed 16 measured ones by 0.5 mm/s on average, and its quadrupole couplings missed 83 measured ones of various elements, three of them Sb's, by 10% in the median."}, "notes": ["The parameters are for atoms at rest. Velocities are for the γ ray of 37.13 keV. The coupling is eQVzz, for the ground level's tabulated quadrupole moment Q of −543 mb (Stone, IAEA, INDC(NDS)-0833, 2021).", "The isomer shift is against InSb, from the density at the nucleus by a straight line that is fitted to the measured shifts of 16 sites. In our tests that line put InSb itself at +0.47 mm/s, and not at zero. How well it ranks similar crystals hasn't been tested.", "Spin–orbit coupling is left out, which can move the gradients at and beside Sb. In our tests it moved some heavy elements' by next to nothing, and Bi's in Bi₂Se₃ by over half.", "The remaining notes are on the crystal's structure and ground state.", "The gap in r²SCAN+rVV10 is typically 20 to 30% too narrow, by our tests."], "structure": {"cell": {"a": 11.289, "b": 3.71, "c": 11.301}, "sites": [["Sb", "4c", 0.175, 0.25, 0.025], ["As", "4c", 0.0451, 0.25, 0.6256], ["S", "4c", 0.1185, 0.25, 0.4399], ["S", "4c", 0.3207, 0.25, 0.196], ["S", "4c", 0.4353, 0.25, 0.6268]], "relaxed_in": "r²SCAN+rVV10", "starting_structure": "a calculated one from the Alexandria database"}, "values": {"sites": {"Sb": {"isomer_shift_mm_per_s": -5.58, "quadrupole_coupling_mm_per_s": 8.17, "Vzz_1e21_V_per_m2": -18.6, "asymmetry": 0.48, "Vzz_axis": "at 57° to its shortest bond (to S)"}}}, "ground_state": {"method": "r²SCAN+rVV10", "program": "dft", "energy_above_hull_meV_per_atom": 36, "magnetic_order": "none"}, "notes_on_the_results": {"notes": ["By Löwdin's projections, Sb's valence shell holds 1.85 s and 2.37 p electrons, of which the p orbital along the axis of Vzz holds 0.90 electrons, and the two across it 0.74 each on average. These counts move charge from anions to cations, so they compare only between sites with like neighbours, and to about 0.03 electron. In our tests an imbalance of under 0.2 electron followed the gradient poorly. In a few test crystals an s electron was worth about −19 mm/s of shift, and a p electron +1."]}, "run_times": {"this_property": ["r²SCAN+rVV10 single point with electric field gradients (20 atoms, 90 k-points): 10 s on 16 vCPUs (AMD EPYC).", "r²SCAN+rVV10 single point (20 atoms, 90 k-points): 14 s on 16 vCPUs (AMD EPYC).", "Together these used 6.4 vCPU-minutes."]}}